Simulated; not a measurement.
{"formula": "TiGeSb", "space_group": "P4/nmm", "property": "surface energy and work function", "of": {"face": "(1 0 1)", "termination": "Sb, with Ge at 0.39 Å beneath it as cut"}, "method": {"name": "r²SCAN on a slab", "program": "dft", "known_error": "In our r²SCAN tests, work functions were 0.2 eV too low on average and up to 0.7 (37 faces of 16 crystals), and five elements' mean surface energies within 21% of measurement; compounds' are untested."}, "notes": ["The surface stress is rough: in our test on one face of a metal, it went from 0.8 to 1.9 N/m with the mesh and the thickness.", "The cut breaks 12.0 Ti–Sb (2.85 Å), 6.0 Ge–Ge (2.62 Å) and 6.0 Ti–Ge (2.75 Å) bonds per nm², for the two new faces together.", "The slab is bare and stoichiometric. A learned potential (PET-OMat) chose its cut and starting positions, from which r²SCAN relaxed it. A reconstruction may have been missed, and no other thickness was tried.", "The values leave out spin–orbit coupling."], "values": {"surface_energy_J_per_m2": 1.15, "work_function_eV": 4.71, "tensile_surface_stress_averaged_over_directions_N_per_m": 1.6, "outer_atoms_move_out_from_slab_middle_A": {"Sb": -0.04}}, "structure": {"origin_choice": 2, "cell": {"a": 3.7, "c": 8.246}, "sites": [["Ti", "2c", 0.25, 0.25, 0.247], ["Ge", "2a", 0.75, 0.25, 0], ["Sb", "2c", 0.25, 0.25, 0.6161]], "relaxed_in": "r²SCAN", "starting_structure": "a measured one from the Crystallography Open Database", "slab": {"atoms": 30, "thickness_A": 16.9, "surface_cell": {"a": 3.7, "b": 9.04, "gamma": 90.0}}}, "ground_state": {"method": "r²SCAN", "program": "dft", "energy_above_hull_meV_per_atom": 0, "magnetic_order": "none"}, "run_times": {"this_property": ["The learned potential PET-OMat, first guess at the structure, which DFT may not use (6 atoms): 8 s on 4 vCPUs (AMD EPYC).", "The learned potential PET-OMat, screening and relaxations of candidate slabs, 3 runs (at most 112 atoms): from 35 s (1 face) to 94 s (12 faces) on 16 vCPUs, summing to 2.8 min.", "r²SCAN relaxation in a fixed cell (12 atoms, 100 k-points, cell with vacuum, 5 steps): 38 s on 4 vCPUs (Intel Xeon 6975P-C).", "r²SCAN relaxation in a fixed cell, 3 runs (cell with vacuum, 5 steps): from 32 s (24 atoms, 50 k-points) to 2.2 min (48 atoms, 30 k-points) on 16 vCPUs (AMD EPYC), summing to 3.6 min.", "r²SCAN single point, 4 runs: from 11 s to 44 s (both of those: 6 atoms, 1,800 k-points) on 4 vCPUs, summing to 1.9 min.", "r²SCAN single point, 4 runs: from 19 s (12 atoms, 1,080 k-points) to 1.8 min (48 atoms, 60 k-points, cell with vacuum) on 16 vCPUs (AMD EPYC), summing to 3.2 min.", "Together these used 2.7 vCPU-hours.", "These runs were for 4 cuts of its faces together."]}}